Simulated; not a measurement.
{"formula": "Rb2CoAgH6", "space_group": "P-3m1", "property": "electric field gradients and quadrupole couplings", "method": {"name": "r²SCAN", "program": "dft", "known_error": "In our tests on 74 crystals, 83 quadrupole couplings of various elements lay typically 10% from the measured ones, and within 25% four times in five, though small ones can be far off."}, "notes": ["The gradients are for atoms at rest. Vzz is the tensor's principal value of largest size. A coupling is the size of eQVzz/h, for the isotope's tabulated quadrupole moment Q (Stone, IAEA, INDC(NDS)-0833, 2021).", "Our tests had no ²H.", "The remaining notes are on the crystal's structure and ground state.", "The gap in r²SCAN is typically 20 to 30% too narrow, by our tests."], "structure": {"cell": {"a": 5.869, "c": 5.076}, "sites": [["Rb", "2d", "1/3", "2/3", 0.2366], ["Co", "1a", 0, 0, 0], ["Ag", "1b", 0, 0, 0.5], ["H", "6i", 0.1277, 0.8723, 0.8298]], "relaxed_in": "r²SCAN", "starting_structure": "a guess, made by putting other elements into another crystal's structure, and relaxing or resizing it with learned potentials"}, "values": {"sites": {"Rb": {"Vzz_1e21_V_per_m2": 5.29, "asymmetry": 0.0, "isotope": "87Rb", "quadrupole_coupling_size_MHz": 17.1, "highest_NQR_line_MHz": 8.54}, "Co": {"Vzz_1e21_V_per_m2": 1.53, "asymmetry": 0.0, "Vzz_axis": "along c", "isotope": "59Co", "quadrupole_coupling_size_MHz": 15.5, "highest_NQR_line_MHz": 3.32}, "Ag": {"Vzz_1e21_V_per_m2": -21.2, "asymmetry": 0.0}, "H": {"Vzz_1e21_V_per_m2": 0.95, "asymmetry": 0.12, "isotope": "2H", "quadrupole_coupling_size_MHz": 0.066, "highest_NQR_line_MHz": 0.051}}}, "ground_state": {"method": "r²SCAN", "program": "dft", "energy_above_hull_meV_per_atom": 0, "magnetic_order": "none"}, "notes_on_the_results": {"notes": ["By Löwdin's projections, Co's d orbitals hold 7.98 electrons, and dxy + dx²−y² − (dxz + dyz)/2 − dz² is +0.02, with z along the axis of Vzz. These counts move charge from anions to cations, so they compare only between sites with like neighbours, and to about 0.03 electron. A positive imbalance makes Vzz more positive, but uneven p orbitals, which aren't counted, often outweigh it."]}, "run_times": {"this_property": ["r²SCAN single point with electric field gradients (10 atoms, 384 k-points): 11 s on 4 vCPUs (Intel Xeon).", "r²SCAN single point (10 atoms, 384 k-points): 12 s on 4 vCPUs (Intel Xeon).", "Together these used 92 vCPU-seconds."]}}